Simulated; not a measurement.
{"formula": "HfTaSi2As2", "space_group": "P4mm", "property": "Bader charges", "method": {"name": "r²SCAN, with Bader's analysis of the density", "program": "our DFT code", "known_error": "In our tests on over 100 crystals, our DFT code's and VASP's mean charges of an element differed by 0.01 e in the median, and by about 0.3 e at most, in perchlorates, where our DFT code's match a calculation with all the electrons."}, "notes": ["Sites are numbered by element in the order of the structure's list, and are given only where an element's atoms differ by 0.05 e or more.", "A Bader charge is not an oxidation state: in a salt it's usually smaller, and in an alloy it also counts how the atoms share the space.", "Our own script averages the atoms' charges, and gives any maximum of the density on a bond between two like atoms of a non-metal or metalloid to those atoms.", "Electrons between the atoms, as in an electride, count as an atom's unless the density has a maximum there.", "The values leave out spin–orbit coupling."], "structure": {"cell": {"a": 3.539, "c": 8.058}, "sites": [["Hf", "1a", 0, 0, 0], ["Ta", "1b", 0.5, 0.5, 0.4815], ["Si", "2c", 0.5, 0, 0.7326], ["As", "1a", 0, 0, 0.3535], ["As", "1b", 0.5, 0.5, 0.1316]], "relaxed_in": "r²SCAN", "starting_structure": "a calculated one from the Open Quantum Materials Database"}, "values": {"mean_charges_e": {"Hf": 1.62, "Ta": 1.3, "Si": -0.53, "As": -0.94}, "charges_of_unlike_sites_e": {"As1": -0.86, "As2": -1.02}, "mean_basin_volumes_Å3": {"Hf": 13.1, "Ta": 13.9, "Si": 16.5, "As": 20.5}}, "ground_state": {"method": "r²SCAN", "program": "our DFT code", "energy_above_hull_meV_per_atom": 6, "magnetic_order": "none"}, "run_times": {"this_property": ["Our DFT code, r²SCAN single point with Bader charges (6 atoms, 864 k-points): 29 s on 4 vCPUs (AMD EPYC)."]}}